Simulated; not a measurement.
{"formula": "Hf2SeS3", "space_group": "P-3m1", "property": "spin–orbit splittings at the band edges", "method": {"name": "r²SCAN with spin–orbit coupling", "program": "dft", "known_error": "In our tests on 11 semiconductors with no atom heavier than tellurium, r²SCAN's split-off energies were typically 5% under the measured ones (in Carrier and Wei, arXiv:cond-mat/0403409), while its gaps are usually too narrow, and its spin splittings have had only one test against measurement (Sakano et al., arXiv:1205.3005)."}, "notes": ["The bands, and so the gap, were made self-consistent with spin–orbit coupling, with no atom moved.", "The crystal has an inversion, which with time reversal keeps every level twofold, so no band's spins are split."], "caution": "The crystal's structure or ground state is in some doubt; see the notes after the results.", "structure": {"cell": {"a": 7.316, "c": 5.995}, "sites": [["Hf", "1a", 0, 0, 0], ["Hf", "3e", 0.5, 0, 0], ["Se", "2d", "1/3", "2/3", 0.2693], ["S", "6i", 0.1669, 0.8331, 0.7631]], "relaxed_in": "r²SCAN+rVV10", "starting_structure": "a calculated one from the Alexandria database"}, "values": {"r²SCAN_gap_without_the_coupling_eV": 1.06, "r²SCAN_gap_with_the_coupling_eV": 1.0, "valence_top_at": "Γ", "conduction_bottom_at": "A", "valence_spin_splitting_meV": 0, "valence_spin_splitting_coefficient_α_eV_Å": 0, "conduction_spin_splitting_meV": 0, "conduction_spin_splitting_coefficient_α_eV_Å": 0}, "ground_state": {"method": "r²SCAN+rVV10", "program": "dft", "energy_above_hull_meV_per_atom": 3, "magnetic_order": "none"}, "notes_on_the_results": {"notes": ["Without the coupling, the conduction edge at A has three levels within 216 meV. With it, the second pair of levels there lies 209 meV higher than the first, and the third 219 meV higher. The closest fit to one threefold level has a split-off energy of 14 meV. That doesn't count as a value, since unrelated levels can fit so small an energy by chance.", "Without the coupling, the valence edge isn't a threefold level that lies clear of the other bands, so it gets no split-off energy.", "The remaining notes are on the crystal's structure and ground state.", "At its size, the gap in r²SCAN+rVV10 is typically 20 to 40% too narrow, by our tests, and can be under half the real one."]}, "run_times": {"this_property": ["r²SCAN single point, 2 runs (12 atoms): 13 s (48 k-points) and 13 s (175 k-points) on 4 vCPUs (AMD EPYC).", "r²SCAN single point with band energies, 2 runs (12 atoms, 48 k-points): 14 s (bands at 26 k-points) and 22 s (bands at 56 k-points) on 4 vCPUs (AMD EPYC).", "r²SCAN+SOC single point with band energies (12 atoms, 48 k-points, with a search for the band edges over many further k-points): 17 s on 16 vCPUs (AMD EPYC).", "Together these used 8.7 vCPU-minutes."]}}